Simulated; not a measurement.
{"formula": "Ti5Ir6Al", "space_group": "Immm", "property": "magnetic moments under pressure", "method": {"name": "r²SCAN, from cells of slightly less and more volume with the shape and atoms relaxed, at 0 K", "program": "dft", "known_error": "In our tests of r²SCAN on three strongly magnetic metals, the net moment's fall with pressure was within 12% of the measured one in two of them, but three times too small in YFe₂, and in 29 crystals whose d ln m/d ln V was 1 or more, another meta-GGA found no magnetic order in half, and typically differed by a factor of two in the rest."}, "notes": ["The values leave out spin–orbit coupling.", "The remaining notes are on the crystal's structure and ground state.", "r²SCAN can give a metal moments that are too large, or that the real one lacks, and can choose the wrong order."], "caution": "Some of these results are doubtful; see the notes after them.", "values": {"log_moment_slope_with_log_volume": 0.92, "hydrostatic_bulk_modulus_GPa": 246}, "structure": {"cell": {"a": 4.16, "b": 6.833, "c": 12.354}, "sites": [["Ti", "2a", 0, 0, 0], ["Ti", "4i", 0, 0, 0.3252], ["Ti", "4j", 0.5, 0, 0.1516], ["Ir", "4h", 0, 0.2267, 0.5], ["Ir", "8l", 0, 0.264, 0.1676], ["Al", "2d", 0.5, 0, 0.5]], "relaxed_in": "r²SCAN", "starting_structure": "a calculated one from the Alexandria database"}, "ground_state": {"method": "r²SCAN", "program": "dft", "energy_above_hull_meV_per_atom": 0, "magnetic_order": "antiferromagnetic"}, "notes_on_the_results": {"notes": ["With 2% less and more volume (steps of 0.02 in ln V), and the shape and atoms relaxed, in the same magnetic order, the pressure changes by +5.13 and −4.70 GPa, which is a bulk modulus of 246 GPa. Each 1% of volume changes a by 0.33%, b by 0.34% and c by 0.33%.", "The integral of the spin density's size, which is 0.12 μB per atom, changes by −1.82% when squeezed and by +1.86% when stretched, so d ln m/d ln V is 0.92.", "Its elastic constants didn't settle whether the structure is mechanically stable, and these results are for it with its symmetry kept."]}, "run_times": {"this_property": ["r²SCAN relaxation in a fixed cell, 8 runs (24 atoms, 270 k-points, spin-polarised): from 43 s (3 steps) to 2.5 min (4 steps) on 16 vCPUs, summing to 12 min."]}}